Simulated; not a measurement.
{"formula": "C20H12B2Br2", "space_group": "P2_1/c", "property": "band gap", "method": {"name": "HSE06, without phonons or spin–orbit coupling, but for the values that name the coupling", "program": "dft", "known_error": ""}, "notes": ["Coordinates of k are in the reciprocal axes of the conventional cell."], "values": {"band_gap_eV": 2.59, "gap_type": "indirect", "valence_top_at": "zone-boundary point k = (0, 0, 0.5)", "conduction_bottom_at": "zone-boundary point k = (0.5, 0, 0)", "least_direct_gap_eV": 2.81, "least_direct_gap_at": "zone-boundary point k = (0, 0, 0.5)", "band_gap_with_spin_orbit_eV": 2.58}, "structure": {"cell": {"a": 3.881, "b": 18.801, "c": 10.548, "beta": 92.49}, "sites": [["C", "4e", 0.045, 0.1361, 0.2742], ["C", "4e", 0.0641, 0.094, 0.0552], ["C", "4e", 0.1157, 0.6533, 0.4855], ["C", "4e", 0.1391, 0.6964, 0.2706], ["C", "4e", 0.1339, 0.1259, 0.4041], ["C", "4e", 0.1457, 0.0835, 0.1855], ["C", "4e", 0.2191, 0.7047, 0.3979], ["C", "4e", 0.3094, 0.0663, 0.4486], ["C", "4e", 0.3227, 0.0226, 0.2315], ["C", "4e", 0.4036, 0.0121, 0.3591], ["H", "4e", 0.059, 0.1666, 0.4706], ["H", "4e", 0.1473, 0.0549, 0.9872], ["H", "4e", 0.1815, 0.6599, 0.5857], ["H", "4e", 0.2191, 0.7359, 0.2029], ["H", "4e", 0.3654, 0.7509, 0.4306], ["H", "4e", 0.3941, 0.5175, 0.6632], ["B", "4e", 0.4082, 0.0549, 0.5903], ["Br", "4e", 0.2974, 0.13, 0.7098]], "relaxed_in": "r²SCAN+rVV10", "starting_structure": "a measured one from the Crystallography Open Database"}, "ground_state": {"method": "r²SCAN+rVV10", "program": "dft", "energy_above_hull_meV_per_atom": 128, "band_gap_eV": 2.07, "magnetic_order": "none"}, "notes_on_the_results": {"notes": ["The gap with spin–orbit coupling is HSE06's, less the 0.01 eV that the coupling takes from the gap in r²SCAN on this structure."]}, "run_times": {"this_property": ["HSE06 single point with band energies (72 atoms, 12 k-points, bands at 4 k-points): 33 s on 32 vCPUs (Intel Xeon).", "r²SCAN single point, 2 runs (72 atoms): 9 s (12 k-points) and 21 s (60 k-points) on 16 vCPUs.", "r²SCAN single point with band energies, 2 runs (72 atoms, 12 k-points): 20 s (bands at 27 k-points) and 24 s (bands at 41 k-points) on 16 vCPUs (Intel Xeon).", "r²SCAN+SOC single point with band energies (72 atoms, 12 k-points, with a search for the band edges over many further k-points): 27 s on 16 vCPUs (Intel Xeon).", "Together these used 45 vCPU-minutes.", "Of these, the runs added for a study of the band edges with spin–orbit coupling (methods run: r²SCAN, r²SCAN+SOC) used 27 vCPU-minutes.", "A calculation may also rest on runs that weren't added for it."]}}